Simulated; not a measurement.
{"series": "Pd on In's site in different crystals", "what_changes": "the host, in order of its band gap", "about": "These values are gathered from the members' own records, and the series may have further members that aren't given here. A pair of members is compared in the methods that have both. The methods disagree on it if two put it in opposite orders, each by more than any stated margin, and it's otherwise too close to tell if one is within that margin. Signs are counted likewise. A percentage is null where the mean size is within the margin. Agreement between methods doesn't show that they're right.", "quantities": [{"quantity": "the donor level, at which it stops being positive, in eV below the conduction-band bottom", "methods_and_checks": ["Each member is one guest atom in a supercell at one k-point, corrected for the cell's size, and usually by a larger cell in r²SCAN, which in narrow gaps has four. With VASP its structures were searched for in PBEsol and relaxed in r²SCAN, with rVV10 where that is named. The hybrids HSE06 and DD-RSH-CAM, in our DFT code, start mainly from those and from each other's, and r²SCAN's levels are set against HSE06's band edges, so the three aren't independent. Spin–orbit coupling is left out. Where an element has several sites, members may be on different ones. A value that isn't settled is left out, and the members' own records have further doubts. On 104 measured levels r²SCAN was 14% of the gap off on average, which passed our mark. It missed on 3d metals on a site and in Ge. On 105 measured levels HSE06 was 13% of the gap off on average, which passed our mark. It missed on 3d metals on a site, on interstitials and in Ge. On 98 measured levels DD-RSH-CAM was 16% of the gap off on average, which passed our mark. It missed on 3d metals on a site, on interstitials, in Ge, on single acceptors, on interstitial hydrogen and on 3d metals. The tests of the method as it's run here weren't blind: the calculation, and our rules for which values count, were refined after results on those cases had been seen, though nothing was fitted to them. In earlier blind tests against measurement, all three passed our mark on hydrogen and missed it on single donors, and r²SCAN passed it on 3d metals and missed it on single acceptors. A level in the gap is never negative, so the tally of signs says nothing here."], "members": [{"member": "InN (P6_3mc)", "note": "It isn't settled in HSE06 and DD-RSH-CAM.", "r²SCAN": 0.02}, {"member": "InSb (F-43m)", "note": "None is counted, though there may be one, in each method."}, {"member": "InAs (F-43m)", "note": "None was found in r²SCAN+rVV10. None is counted, though there may be one, in HSE06 and DD-RSH-CAM."}, {"member": "In3AlAs4 (P-43m)", "note": "It isn't settled in r²SCAN+rVV10.", "HSE06": 0.94, "DD-RSH-CAM": 1.04}, {"member": "InP (F-43m)", "note": "It was also given starting structures that our other runs suggested, which other members may have lacked.", "r²SCAN+rVV10": 1.07, "HSE06": 1.32, "DD-RSH-CAM": 1.34}, {"member": "In2O3 (Ia-3)", "note": "It rests on a trapped carrier's orbital in r²SCAN.", "r²SCAN": 0.58, "HSE06": 0.34, "DD-RSH-CAM": 0.95}, {"member": "InAl3As4 (P-43m)", "r²SCAN": 1.74, "HSE06": 1.83, "DD-RSH-CAM": 1.91}, {"member": "InAlP2 (P-4m2)", "r²SCAN": 1.84, "HSE06": 1.96, "DD-RSH-CAM": 2.01}, {"member": "InAl3P4 (P-43m)", "r²SCAN": 1.92, "HSE06": 2.03, "DD-RSH-CAM": 2.14}, {"member": "InAl7N8 (Cm)", "r²SCAN": 3.22, "HSE06": 3.49, "DD-RSH-CAM": 3.89}], "agreement": {"margin": 0.05, "all methods": {"on_each_member's_sign": {"agree": 7, "disagree": 0}, "on_each_pair's_order": {"agree": 21, "disagree": 0}}, "DD-RSH-CAM against HSE06": {"on_each_member's_sign": {"agree": 7, "disagree": 0}, "on_each_pair's_order": {"agree": 21, "disagree": 0}, "mean_difference": 0.196, "mean_absolute_difference_as_percent_of_the_mean_size": 11.5, "mean_absolute_difference_in_changes_between_members_as_percent_of_their_mean_size": 20.4}, "r²SCAN against HSE06": {"on_each_member's_sign": {"agree": 5, "disagree": 0}, "on_each_pair's_order": {"agree": 10, "disagree": 0}, "mean_difference": -0.07, "mean_absolute_difference_as_percent_of_the_mean_size": 8.6, "mean_absolute_difference_in_changes_between_members_as_percent_of_their_mean_size": 16.2}}}, {"quantity": "the acceptor level, at which it turns negative, in eV above the valence-band top", "methods_and_checks": ["Each member is one guest atom in a supercell at one k-point, corrected for the cell's size, and usually by a larger cell in r²SCAN, which in narrow gaps has four. With VASP its structures were searched for in PBEsol and relaxed in r²SCAN, with rVV10 where that is named. The hybrids HSE06 and DD-RSH-CAM, in our DFT code, start mainly from those and from each other's, and r²SCAN's levels are set against HSE06's band edges, so the three aren't independent. Spin–orbit coupling is left out. Where an element has several sites, members may be on different ones. A value that isn't settled is left out, and the members' own records have further doubts. On 104 measured levels r²SCAN was 14% of the gap off on average, which passed our mark. It missed on 3d metals on a site and in Ge. On 105 measured levels HSE06 was 13% of the gap off on average, which passed our mark. It missed on 3d metals on a site, on interstitials and in Ge. On 98 measured levels DD-RSH-CAM was 16% of the gap off on average, which passed our mark. It missed on 3d metals on a site, on interstitials, in Ge, on single acceptors, on interstitial hydrogen and on 3d metals. The tests of the method as it's run here weren't blind: the calculation, and our rules for which values count, were refined after results on those cases had been seen, though nothing was fitted to them. In earlier blind tests against measurement, all three passed our mark on hydrogen and missed it on single donors, and r²SCAN passed it on 3d metals and missed it on single acceptors. A level in the gap is never negative, so the tally of signs says nothing here."], "members": [{"member": "InN (P6_3mc)", "note": "None is counted, though there may be one, in r²SCAN. It isn't settled in HSE06 and DD-RSH-CAM."}, {"member": "InSb (F-43m)", "note": "None is counted, though there may be one, in each method."}, {"member": "InAs (F-43m)", "note": "None was found in r²SCAN+rVV10. None is counted, though there may be one, in HSE06.", "DD-RSH-CAM": 0.48}, {"member": "In3AlAs4 (P-43m)", "note": "It rests on a trapped carrier's orbital in r²SCAN+rVV10.", "r²SCAN+rVV10": 0.64, "HSE06": 0.52, "DD-RSH-CAM": 0.54}, {"member": "InP (F-43m)", "note": "It was also given starting structures that our other runs suggested, which other members may have lacked.", "r²SCAN+rVV10": 0.71, "HSE06": 0.69, "DD-RSH-CAM": 0.73}, {"member": "In2O3 (Ia-3)", "note": "None is counted, though there may be one, in each method."}, {"member": "InAl3As4 (P-43m)", "r²SCAN": 0.95, "HSE06": 0.84, "DD-RSH-CAM": 0.87}, {"member": "InAlP2 (P-4m2)", "r²SCAN": 0.98, "HSE06": 0.87, "DD-RSH-CAM": 0.9}, {"member": "InAl3P4 (P-43m)", "r²SCAN": 1.2, "HSE06": 1.07, "DD-RSH-CAM": 1.14}, {"member": "InAl7N8 (Cm)", "r²SCAN": 2.8, "HSE06": 2.54, "DD-RSH-CAM": 2.97}], "agreement": {"margin": 0.05, "all methods": {"on_each_member's_sign": {"agree": 6, "disagree": 0}, "on_each_pair's_order": {"agree": 14, "disagree": 0, "too_close_to_tell": 1}}, "HSE06 against DD-RSH-CAM": {"on_each_member's_sign": {"agree": 6, "disagree": 0}, "on_each_pair's_order": {"agree": 14, "disagree": 0, "too_close_to_tell": 1}, "mean_difference": -0.103, "mean_absolute_difference_as_percent_of_the_mean_size": 8.7, "mean_absolute_difference_in_changes_between_members_as_percent_of_their_mean_size": 16.3}, "r²SCAN against DD-RSH-CAM": {"on_each_member's_sign": {"agree": 4, "disagree": 0}, "on_each_pair's_order": {"agree": 5, "disagree": 0, "too_close_to_tell": 1}, "mean_difference": 0.0125, "mean_absolute_difference_as_percent_of_the_mean_size": 6.6, "mean_absolute_difference_in_changes_between_members_as_percent_of_their_mean_size": 11.8}, "r²SCAN+rVV10 against DD-RSH-CAM": {"on_each_member's_sign": {"agree": 2, "disagree": 0}, "on_each_pair's_order": {"agree": 1, "disagree": 0}, "mean_difference": 0.04, "mean_absolute_difference_as_percent_of_the_mean_size": 9.4, "mean_absolute_difference_in_changes_between_members_as_percent_of_their_mean_size": 63.2}}}, {"quantity": "formation energy from the elements at 0 K, with the Fermi level in mid-gap, in eV", "methods_and_checks": ["The guest comes from its element at 0 K, and any atom that it replaces returns to its own, so no compound limits their chemical potentials. The Fermi level is in the middle of HSE06's gap, and each method has its own lowest charge there. The elements have r²SCAN's structures and magnetic orders in each method, but for weak moments and moves worth under 0.05 eV, and any change that r²SCAN found in a larger supercell is added in each. Unless it's noted otherwise, the r²SCAN and rev-vdW-DF2 values are VASP's, shifted by our DFT code's difference from it on single points in r²SCAN. The HSE06 value comes from the same code and supercells as its levels, with no dispersion forces. The rev-vdW-DF2 value comes from single points in VASP on r²SCAN's structures and spins, at each charge within 0.5 eV of the lowest in r²SCAN. HSE06's and rev-vdW-DF2's formation energies haven't been checked against measurements."], "members": [{"member": "InN (P6_3mc)", "note": "The charge in mid-gap is +3 in r²SCAN, +2 in rev-vdW-DF2.", "r²SCAN": 3.41, "rev-vdW-DF2": 3.0}, {"member": "InSb (F-43m)", "note": "HSE06's value rests on elemental Pd, and a hybrid is poorly suited to a metal with partly filled d bands.", "r²SCAN+rVV10": 1.56, "HSE06": 1.25, "rev-vdW-DF2": 1.21}, {"member": "InAs (F-43m)", "note": "HSE06's value rests on elemental Pd, and a hybrid is poorly suited to a metal with partly filled d bands.", "r²SCAN+rVV10": 2.04, "HSE06": 1.89, "rev-vdW-DF2": 1.37}, {"member": "In3AlAs4 (P-43m)", "note": "HSE06's value rests on elemental Pd, and a hybrid is poorly suited to a metal with partly filled d bands.", "r²SCAN+rVV10": 1.93, "HSE06": 1.66}, {"member": "InP (F-43m)", "note": "The charge in mid-gap is 0 in r²SCAN+rVV10, −1 in HSE06, 0 in rev-vdW-DF2. HSE06's value rests on elemental Pd, and a hybrid is poorly suited to a metal with partly filled d bands. It was also given starting structures that our other runs suggested, which other members may have lacked.", "r²SCAN+rVV10": 2.16, "HSE06": 1.94, "rev-vdW-DF2": 1.58}, {"member": "In2O3 (Ia-3)", "note": "HSE06's value rests on elemental Pd, and a hybrid is poorly suited to a metal with partly filled d bands.", "r²SCAN": 2.73, "HSE06": 2.73, "rev-vdW-DF2": 2.24}, {"member": "InAl3As4 (P-43m)", "note": "HSE06's value rests on elemental Pd, and a hybrid is poorly suited to a metal with partly filled d bands.", "r²SCAN": 2.01, "HSE06": 1.68, "rev-vdW-DF2": 1.66}, {"member": "InAlP2 (P-4m2)", "note": "HSE06's value rests on elemental Pd, and a hybrid is poorly suited to a metal with partly filled d bands.", "r²SCAN": 1.83, "HSE06": 1.58, "rev-vdW-DF2": 1.47}, {"member": "InAl3P4 (P-43m)", "note": "HSE06's value rests on elemental Pd, and a hybrid is poorly suited to a metal with partly filled d bands.", "r²SCAN": 2.06, "HSE06": 1.78, "rev-vdW-DF2": 1.73}, {"member": "InAl7N8 (Cm)", "note": "HSE06's value rests on elemental Pd, and a hybrid is poorly suited to a metal with partly filled d bands.", "r²SCAN": 3.63, "HSE06": 3.48, "rev-vdW-DF2": 3.45}], "agreement": {"margin": 0.1, "all methods": {"on_each_member's_sign": {"agree": 10, "disagree": 0}, "on_each_pair's_order": {"agree": 28, "disagree": 3, "too_close_to_tell": 5}}, "HSE06 against rev-vdW-DF2": {"on_each_member's_sign": {"agree": 8, "disagree": 0}, "on_each_pair's_order": {"agree": 20, "disagree": 3, "too_close_to_tell": 5}, "mean_difference": 0.202, "mean_absolute_difference_as_percent_of_the_mean_size": 11.0, "mean_absolute_difference_in_changes_between_members_as_percent_of_their_mean_size": 32.6}, "r²SCAN against rev-vdW-DF2": {"on_each_member's_sign": {"agree": 6, "disagree": 0}, "on_each_pair's_order": {"agree": 14, "disagree": 0, "too_close_to_tell": 1}, "mean_difference": 0.353, "mean_absolute_difference_as_percent_of_the_mean_size": 15.6, "mean_absolute_difference_in_changes_between_members_as_percent_of_their_mean_size": 12.5}, "r²SCAN+rVV10 against rev-vdW-DF2": {"on_each_member's_sign": {"agree": 3, "disagree": 0}, "on_each_pair's_order": {"agree": 3, "disagree": 0}, "mean_difference": 0.533, "mean_absolute_difference_as_percent_of_the_mean_size": 38.5, "mean_absolute_difference_in_changes_between_members_as_percent_of_their_mean_size": 86.5}}}]}